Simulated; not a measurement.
{"formula": "NiAu2(CN)8·8H2O", "space_group": "P-1", "property": "orbital make-up of the electronic states", "method": {"name": "r²SCAN+rVV10, with Löwdin's projections of the states", "program": "our DFT code", "known_error": "In our tests on 61 crystals, our DFT code and VASP agreed within 0.05 eV on a centre and 1 point on a share nine times in ten, but another choice of orbitals often changes a share by 10 to 60% of itself, and typically moves a centre by 0.1 eV, or by 0.3 for an early metal's d and 0.7 for a metal's p."}, "notes": ["Our DFT code projects the states on free atoms' orbitals, made orthogonal by Löwdin's method, and our own script averages over energy, so counts and shares are approximate.", "A shell's centre is the mean energy of the middle 80% of its filled states, over all its element's atoms, and its marks are the means around their 10% and 90% points. Its count includes its share of the bonds, so a formally empty shell has one too.", "What a shell has below the lowest energy that is counted, as in the 2s bands of N, O and F, is left out, so its count can be short.", "Energies are from the valence-band top, and states are counted down to −12 eV. A shell may have gaps between its marks, so its centre is a mean and needn't be a level. Weight in a distant band can pull a mark far out, and the centre too.", "The shares of the highest filled and the lowest empty state are means over any states that are degenerate with them. Those within 0.3 eV can differ, since a flatter band nearby can outweigh that state.", "These states are calculated without spin–orbit coupling, which would split Au 5d.", "The remaining notes are on the crystal's structure and ground state.", "Without a U, the gap in r²SCAN+rVV10 of a compound with moments on an open d shell can be several times too narrow.", "r²SCAN+rVV10 can choose the wrong magnetic order, or give one to a crystal that really has none."], "caution": "Some of these results are doubtful; see the notes after them.", "values": {"filled_shells": {"Ni 3d": {"electrons_per_atom": 8.2, "centre_eV": -1.17, "lower_mark_eV": -4.6, "upper_mark_eV": -0.1}, "Au 5d": {"electrons_per_atom": 9.0, "centre_eV": -5.79, "lower_mark_eV": -9.7, "upper_mark_eV": -2.9}, "C 2p": {"electrons_per_atom": 2.6, "centre_eV": -4.18, "lower_mark_eV": -8.5, "upper_mark_eV": -2.5}, "O 2p": {"electrons_per_atom": 5.0, "centre_eV": -4.25, "lower_mark_eV": -7.9, "upper_mark_eV": -1.7}, "N 2p": {"electrons_per_atom": 3.6, "centre_eV": -3.46, "lower_mark_eV": -6.1, "upper_mark_eV": -2.5}, "H 1s": {"electrons_per_atom": 0.4, "centre_eV": -7.32, "lower_mark_eV": -8.1, "upper_mark_eV": -4.5}}, "shares_within_0.3_eV_of_the_valence_band_top_percent": {"Ni 3d": 64, "O 2p": 30, "N 2p": 2, "C 2p": 1, "the rest": 3}, "shares_within_0.3_eV_of_the_conduction_band_bottom_percent": {"Au 5d": 22, "C 2p": 19, "N 2p": 10, "Ni 3d": 6, "the rest": 43}, "shares_of_the_highest_filled_state_percent": {"Ni 3d": 82, "O 2p": 16, "C 2p": 1, "the rest": 1}, "shares_of_the_lowest_empty_state_percent": {"Au 5d": 21, "C 2p": 16, "Ni 3d": 10, "N 2p": 9, "H 1s": 1, "the rest": 43}, "other_spins_edge_below_the_valence_band_top_eV": 0.21, "other_spins_edge_above_the_conduction_band_bottom_eV": 0.12, "top_and_bottom_have_opposite_spins": false}, "structure": {"cell": {"a": 6.369, "b": 8.307, "c": 10.041, "alpha": 93.4, "beta": 105.9, "gamma": 99.17}, "sites": [["Ni", "1a", 0, 0, 0], ["Au", "1f", 0.5, 0, 0.5], ["Au", "1g", 0, 0.5, 0.5], ["C", "2i", 0.0104, 0.4245, 0.6856], ["C", "2i", 0.0995, 0.7302, 0.5902], ["C", "2i", 0.3162, 0.0037, 0.3047], ["C", "2i", 0.4517, 0.224, 0.5504], ["O", "2i", 0.0144, 0.2491, 0.0331], ["O", "2i", 0.2611, 0.0282, 0.9162], ["O", "2i", 0.3971, 0.445, 0.1645], ["O", "2i", 0.4156, 0.703, 0.0024], ["N", "2i", 0.0218, 0.3827, 0.7944], ["N", "2i", 0.1555, 0.8637, 0.6429], ["N", "2i", 0.2115, 0.0056, 0.1915], ["N", "2i", 0.4265, 0.3544, 0.5809], ["H", "2i", 0.0173, 0.2975, 0.9458], ["H", "2i", 0.1475, 0.3135, 0.1025], ["H", "2i", 0.2271, -0.0043, 0.8168], ["H", "2i", 0.2681, 0.7322, 0.9741], ["H", "2i", 0.3803, 0.126, 0.9416], ["H", "2i", 0.4042, 0.6173, 0.0649], ["H", "2i", 0.4716, 0.4919, 0.2602], ["H", "2i", 0.4981, 0.3896, 0.1272]], "relaxed_in": "r²SCAN+rVV10", "starting_structure": "a measured one from the Crystallography Open Database"}, "ground_state": {"method": "r²SCAN+rVV10", "program": "our DFT code", "energy_above_hull_meV_per_atom": 294, "magnetic_order": "ferromagnetic", "kind_of_order_is_decided_in_this_method": false}, "notes_on_the_results": {"notes": ["The rest of the states lies in shells that aren't named, such as most elements' outer s, or in no orbital, as between the atoms. At the conduction-band bottom it is so large that the named shells are a poor description. Most metals' empty p shells aren't projected on, so their neighbours' counts and shares take in part of that weight.", "The remaining notes are on the crystal's structure and ground state.", "Its volume ends 6% smaller than in the measured structure from which it began. The calculation leaves out thermal and zero-point expansion.", "The magnetic order is undecided, since the lowest states are too close to rank with confidence.", "The gap depends on the order: in r²SCAN+rVV10 and on the same k-points, another state, with opposed spins and no net moment, has a gap that is 0.05 eV wider."]}, "run_times": {"this_property": ["Our DFT code, r²SCAN+rVV10 single point with density of states (43 atoms, 36 k-points, 378-point k-mesh for the density of states, spin-polarised): 2.4 min on 16 vCPUs (AMD EPYC)."]}}